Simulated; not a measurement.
{"formula": "TlAgThSe3", "space_group": "Cmcm", "property": "band gap", "method": {"name": "HSE06, without phonons or spin–orbit coupling, but for the values that name the coupling", "program": "dft", "known_error": "In our tests on 80 compounds of Cu or Ag, HSE06 missed the measured gap by 0.35 eV on average, and was usually too narrow."}, "notes": ["HSE06's band edges were sought on its k-mesh, at points where the ground state's bands lie at or near their edges, and where its own levels pointed to a narrower gap. So a place that symmetry doesn't fix is usually taken from those bands, and is only rough.", "The change that spin–orbit coupling makes to the gap is from HSE06 made self-consistent with it.", "Coordinates of k are in the reciprocal axes of the conventional cell."], "structure": {"cell": {"a": 4.292, "b": 14.073, "c": 11.041}, "sites": [["Tl", "4c", 0, 0.2525, 0.25], ["Ag", "4c", 0, 0.5437, 0.25], ["Th", "4a", 0, 0, 0], ["Se", "4c", 0, 0.9278, 0.25], ["Se", "8f", 0, 0.3631, 0.5455]], "relaxed_in": "r²SCAN+rVV10", "starting_structure": "a calculated one from the Alexandria database"}, "values": {"band_gap_eV": 2.28, "gap_type": "indirect", "valence_top_at": "Γ", "conduction_bottom_at": "zone-boundary point k = (0, 1, 0)", "least_direct_gap_eV": 2.61, "least_direct_gap_at": "near k = (0, 0.6, 0)", "band_gap_with_spin_orbit_eV": 2.22, "least_direct_gap_with_spin_orbit_eV": 2.53}, "ground_state": {"method": "r²SCAN+rVV10", "program": "dft", "energy_above_hull_meV_per_atom": 0, "band_gap_eV": 2.01, "band_gap_with_spin_orbit_eV": 1.91, "magnetic_order": "none"}, "run_times": {"this_property": ["HSE06 single point with band energies, 2 runs (12 atoms): 18 s (12 k-points, bands at 2 k-points) and 45 s (24 k-points, bands at 6 k-points) on 16 vCPUs (Intel Xeon).", "HSE06+SOC single point with band energies (12 atoms, 12 k-points, bands at 2 k-points): 75 s on 32 vCPUs (Intel Xeon).", "Together these used 57 vCPU-minutes."]}}